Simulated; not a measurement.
{"formula": "WS2", "space_group": "R3m", "property": "phonon-limited carrier mobility", "of": {"carriers": "holes"}, "method": {"name": "Iterated Boltzmann equation with all phonons and electron–phonon matrix elements in PBEsol at the structure given, dipoles and quadrupoles included, on bands that our own script fitted to HSE06's, without spin–orbit coupling", "program": "ABINIT 10.8.3, and our DFT code for HSE06's bands", "known_error": "It leaves out defects, dopants and two-phonon scattering, and in our tests on ten mobilities it gave 0.7 to 3.2 times the measured value, and typically 1.7 times. None of those ten was across layers, where GaSe's electrons got 5 to 6.5 times their measured mobility."}, "notes": ["The conductivity mass is the harmonic mean over three axes.", "Values without an axis are means over directions.", "The remaining notes are on the crystal's structure and ground state.", "The gap in r²SCAN+rVV10 is typically 20 to 30% too narrow, by our tests.", "With spin–orbit coupling a gap in r²SCAN+rVV10 is usually too narrow, so it needn't be nearer the real one than the gap without."], "caution": "Some of these results are doubtful; see the notes after them.", "values": {"drift_mobility_300K_cm2_per_V_s": 550, "drift_mobility_by_axis_300K_cm2_per_V_s": {"a": 660, "c": 330}, "weighted_mobility_300K_cm2_per_V_s": 270, "diffusion_coefficient_300K_cm2_per_s": 14, "momentum_relaxation_time_300K_fs": 200, "acoustic_branches_share_of_resistance_to_nearest_5_percent": null, "conductivity_mass_300K_in_electron_masses": 0.64, "conductivity_mass_by_axis_300K_in_electron_masses": {"a": 0.61, "c": 0.71}, "density_of_states_mass_of_all_valleys_300K_in_electron_masses": 0.62, "effective_density_of_states_300K_1e19_per_cm3": 1.2, "modelled_seebeck_coefficient_at_1e18_per_cm3_300K_microvolt_per_K": 390, "modelled_highest_power_factor_300K_microwatt_per_cm_K2": 31, "electronic_permittivity": 10.0, "static_permittivity": 10.0}, "structure": {"cell": {"a": 3.172, "c": 18.713}, "sites": [["W", "3a", 0, 0, 0], ["S", "3a", 0, 0, 0.2499], ["S", "3a", 0, 0, 0.4168]], "relaxed_in": "r²SCAN+rVV10", "starting_structure": "a measured one from the Crystallography Open Database"}, "ground_state": {"method": "r²SCAN+rVV10", "program": "our DFT code", "energy_above_hull_meV_per_atom": 0, "magnetic_order": "none"}, "notes_on_the_results": {"notes": ["The mobility isn't shown to be converged with the carriers' mesh of wavevectors.", "The holes lie in one valley at the zone-boundary point k = (0, 0, 1.5) in the cell's reciprocal vectors.", "The acoustic phonons (the three lowest branches) cause about 70% of the resistance, as found by a run with them alone.", "The permittivities are PBEsol's, with its gap widened by 0.58 eV, as much as HSE06 widens it between PBEsol's edges. The atoms' motion adds next to nothing to the permittivity, so the optical phonons set up almost no electric field.", "The Seebeck coefficient and the power factor are from a model with these carriers alone, in which the conductivity is a power of the energy, fitted to the Boltzmann equation's solution. The power factor is the highest within the doping that the model covers, at about 10¹⁹ per cm³. The model leaves out scattering by dopants, screening by their carriers, and phonon drag. In our tests on 19 samples of seven crystals, within the doping that it covers, it gave 0.3 to 1.4 times the measured Seebeck coefficients, and typically 0.8 times. It gave 1.2 to 6 times four measured power factors.", "With PBEsol's own bands (conductivity mass 0.72 mₑ) and electronic permittivity (11.2), the mobility would be about 0.82 times as high. With a third as many wavevectors for the carriers, the mobility is 27% higher, so the value isn't converged. That is for the mean. The coarser mesh gives 790 in the basal plane and 520 along c, so the mobility isn't converged along c. That coarser mesh, or one like it, gave the acoustic phonons' share and the values on PBEsol's own bands, which may be far off, so the share isn't among the values.", "The phonon that bends the layers is hard to interpolate, and its speed wasn't corrected, so the scattering by it may be wrong."]}, "run_times": {"this_property": ["ABINIT, PBEsol search for band valleys with its ground state (3 atoms): 79 s on 32 vCPUs (AMD EPYC).", "ABINIT, PBEsol DFPT electron–phonon coupling with its ground state and iterative Boltzmann mobilities (3 atoms, 5×5×5 q-mesh, k-meshes up to 56×56×56 near the band edge): 31 min on 60 vCPUs (AMD EPYC)."]}}